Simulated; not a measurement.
{"formula": "CeU2O7", "space_group": "C2/m", "property": "relaxed structure and formation energy", "method": {"name": "r²SCAN+U (U = 1 eV on Ce and 1 eV on uranium)", "program": "dft", "known_error": "On oxides and halides of Ce and uranium in our tests, it missed measured formation enthalpies by 0.04 eV per atom on average."}, "notes": ["A learned potential took the relaxation's first steps, and DFT finished it. No distortion of lower symmetry was looked for, except any that an order of spins or orbitals brings, so the crystal may be unstable against one.", "The values with spin–orbit coupling rest on a further run, with no atom moved and the spins started along c. All the others leave it out.", "The hull is built from a list of measured and predicted phases of these elements, in the same method. Most of those were relaxed by a learned potential and then loosely by DFT, which in a few left the potential's cell as it was.", "The energies of the metals with a U, and of O₂, F₂ and Cl₂, each have a shift that is fitted to measured formation enthalpies.", "A label such as O1 counts that element's sites, in the structure's order.", "The formation energy is relative to Ce's fitted energy, uranium's fitted energy and O₂'s fitted energy.", "Our list of phases has no other structure of this formula, so none was compared.", "The moments on uranium are the spins alone, without the orbital moment, which opposes the spin and is usually as large or larger. The real moments on uranium, and their order, may be quite different, or they may vanish.", "Uranium has no stable isotope, so this crystal is radioactive.", "Its gap is called direct or indirect in the zone of the magnetic cell, which is twice as large as the crystal's primitive cell and folds its bands.", "Its two gaps alone don't show whether spin–orbit coupling has inverted the bands.", "The formation energy isn't corrected for spin–orbit coupling.", "In our tests on UO₂, CeO₂ and CeF₃, the gap in r²SCAN+U was about 1 to 3 eV too narrow (against the measured gaps in Chen and Kaltsoyannis, J. Phys. Chem. C 126, 11426, 2022; Lukens et al., Chemical Science, 2023; and Itoh et al., Journal of Luminescence, 2009).", "With spin–orbit coupling a gap in r²SCAN+U is usually too narrow, unless the bands are inverted, so it needn't be nearer the real one than the gap without.", "r²SCAN+U can choose the wrong magnetic order, or give one to a crystal that really has none."], "caution": "Some of these results are doubtful; see the notes after them.", "structure": {"cell": {"a": 6.521, "b": 3.995, "c": 10.594, "beta": 103.73}, "sites": [["Ce", "2a", 0, 0, 0], ["U", "4i", 0.4407, 0, 0.2994], ["O", "2d", 0, 0.5, 0.5], ["O", "4i", 0.0802, 0, 0.2221], ["O", "4i", 0.2205, 0, 0.6672], ["O", "4i", 0.3638, 0, 0.0785]], "relaxed_in": "r²SCAN+U (U = 1 eV on Ce and 1 eV on uranium)", "before_relaxation": {"source": "a calculated one from the Alexandria database", "space_group": "R-3m", "cell": {"a": 3.845, "c": 31.298}, "sites": [["Ce", "3a", 0, 0, 0], ["U", "6c", 0, 0, 0.4336], ["O", "3b", 0, 0, 0.5], ["O", "6c", 0, 0, 0.0769], ["O", "6c", 0, 0, 0.2195], ["O", "6c", 0, 0, 0.3616]]}}, "values": {"formation_energy_eV_per_atom": -3.502, "energy_above_hull_meV_per_atom": 62, "band_gap_eV": 0.46, "gap_is_direct": true, "least_direct_gap_eV": 0.46, "density_g_per_cm3": 9.02, "volume_Å3_per_atom": 13.4, "magnetic_order": "antiferromagnetic", "kind_of_order_is_decided_in_this_method": true, "net_moment_μB_per_formula_unit": 0.0, "band_gap_with_spin_orbit_eV": 0.28, "dimensions_of_bonding": 3, "is_polar": false, "nearest_neighbours_Å": {"U–O": 2.07, "Ce–O": 2.29}, "neighbours": {"Ce": "8 O (2 at 2.29, 2 at 2.32 and 4 at 2.41 Å) [CeO₈ cube]", "U": "8 O at 2.07 to 2.42 Å [UO₈ cube]", "O1": "2 U at 2.07 Å (180° apart)", "O2": "1 Ce at 2.29 Å and 3 U (1 at 2.30 and 2 at 2.42 Å)", "O3": "3 U (1 at 2.15 and 2 at 2.32 Å)", "O4": "1 U at 2.27 Å and 3 Ce (1 at 2.32 and 2 at 2.41 Å)"}, "shortest_distances_of_other_pairs_Å": {"Ce–U": 3.74, "Ce–Ce": 3.82, "U–U": 3.82}, "lowest_mixture_of_other_formulas": [{"formula": "U2O5", "space_group": "C2/c", "share_of_atoms": 0.7, "formation_energy_eV_per_atom": -3.477, "structure_is_by_analogy": true}, {"formula": "CeO2", "space_group": "Fm-3m", "share_of_atoms": 0.3, "formation_energy_eV_per_atom": -3.768, "structure_is_from": "the Materials Project"}], "energy_above_that_mixture_meV_per_atom": 62}, "notes_on_the_results": {"notes": ["The crystal's relaxation began in space group R-3m with 10 atoms in the primitive cell, and didn't keep that symmetry.", "Through its 8 O, Ce shares edges with 6 Ce and 6 U. Through its 8 O, U shares edges with 3 Ce and 6 U, and a corner with 1 U.", "Occupations of the f shells' natural orbitals, out of 1 for each spin, with U = 1 eV on Ce and 1 eV on uranium: Ce, 0.14, 0.07, 0.06 × 2, 0.04 × 2, 0.03 in both spins; U, majority 0.98, 0.25, 0.21, 0.11 × 2, 0.08, 0.07 and minority 0.19, 0.15, 0.11, 0.10, 0.08, 0.07, 0.04. These 5f orbitals are found without spin–orbit coupling, which would mix them, so the real states are combinations of them.", "The electrons with a U may settle in several states, and this is the lowest that a search found in this cell. The orbitals with a U have less symmetry than the starting structure, and the atoms were free to follow. An order of f orbitals can distort a crystal far more here than it really does."]}, "run_times": {"relaxation_and_ground_state": ["The learned potential PET-OMat, first guess at the structure, which DFT may not use (10 atoms): 9 s on 4 vCPUs (AMD EPYC).", "r²SCAN+U single point, 14 runs: from 38 s (10 atoms, 144 k-points, light settings) to 13 min (10 atoms, 100 k-points, spin-polarised) on 4 vCPUs (Intel Xeon), summing to 46 min.", "r²SCAN+U single point, 14 runs (spin-polarised): from 95 s (10 atoms, 288 k-points) to 21 min (20 atoms, 392 k-points) on 16 vCPUs (Intel Xeon), summing to 71 min.", "r²SCAN+U search for the lowest filling of the orbitals, 3 runs (spin-polarised, light settings): from 1.9 min (10 atoms, 30 k-points) to 4.1 min (10 atoms, 25 k-points) on 4 vCPUs (Intel Xeon), summing to 8.1 min.", "r²SCAN+U relaxation, with its SCF unconverged (10 atoms, 432 k-points, spin-polarised): 8.0 min on 16 vCPUs (Intel Xeon).", "r²SCAN+U relaxation, 2 runs (10 atoms, spin-polarised): 4.3 min (300 k-points, 12 steps) and 42 min (432 k-points, 11 steps) on 16 vCPUs (Intel Xeon).", "r²SCAN+U single point with band energies, 3 runs (20 atoms, spin-polarised): from 42 s (48 k-points, bands at 12 k-points) to 4.8 min (392 k-points, bands at 36 k-points) on 16 vCPUs (Intel Xeon), summing to 10 min.", "r²SCAN+U+SOC single point with band energies, 2 runs (20 atoms, 48 k-points): 7.4 min (bands at 12 k-points) and 57 min (with a search for the band edges over many further k-points) on 16 vCPUs (Intel Xeon).", "Together these used 57 vCPU-hours."]}}